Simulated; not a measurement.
{"formula": "SrCu2SeS", "space_group": "Cmcm", "property": "Bader charges", "method": {"name": "r²SCAN, with Bader's analysis of the density", "program": "our DFT code", "known_error": "In our tests on over 100 crystals, our DFT code's and VASP's mean charges of an element differed by 0.01 e in the median, and by about 0.3 e at most, in perchlorates, where our DFT code's match a calculation with all the electrons."}, "notes": ["A Bader charge is not an oxidation state: in a salt it's usually smaller, and in an alloy it also counts how the atoms share the space.", "Our own script averages the atoms' charges, and gives any maximum of the density on a bond between two like atoms of a non-metal or metalloid to those atoms.", "Electrons between the atoms, as in an electride, count as an atom's unless the density has a maximum there.", "The remaining notes are on the crystal's structure and ground state.", "r²SCAN puts Cu's and Ag's filled d levels too high, so such a compound's gap is typically 0.6 to 1.1 eV too narrow, and can close."], "structure": {"cell": {"a": 4.042, "b": 12.211, "c": 7.861}, "sites": [["Sr", "4c", 0, 0.4456, 0.25], ["Cu", "8f", 0, 0.1868, 0.0521], ["Se", "4c", 0, 0.728, 0.25], ["S", "4a", 0, 0, 0]], "relaxed_in": "r²SCAN", "starting_structure": "a calculated one from the Alexandria database"}, "values": {"mean_charges_e": {"Sr": 1.5, "Cu": 0.35, "Se": -0.92, "S": -1.28}, "mean_basin_volumes_Å3": {"Sr": 17.7, "Cu": 14.0, "Se": 25.5, "S": 25.8}}, "ground_state": {"method": "r²SCAN", "program": "our DFT code", "energy_above_hull_meV_per_atom": 71, "magnetic_order": "none"}, "run_times": {"this_property": ["Our DFT code, r²SCAN single point with Bader charges (10 atoms, 432 k-points): 33 s on 4 vCPUs (AMD EPYC)."]}}